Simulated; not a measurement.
{"formula": "Sr4As2N", "space_group": "I4/mmm", "property": "orbital make-up of the electronic states", "method": {"name": "r²SCAN+rVV10, with Löwdin's projections of the states", "program": "our DFT code", "known_error": "In our tests on 61 crystals, our DFT code and VASP agreed within 0.05 eV on a centre and 1 point on a share nine times in ten, but another choice of orbitals often changes a share by 10 to 60% of itself, and typically moves a centre by 0.1 eV, or by 0.3 for an early metal's d and 0.7 for a metal's p."}, "notes": ["Our DFT code projects the states on free atoms' orbitals, made orthogonal by Löwdin's method, and our own script averages over energy, so counts and shares are approximate.", "A shell's centre is the mean energy of the middle 80% of its filled states, over all its element's atoms, and its marks are the means around their 10% and 90% points. Its count includes its share of the bonds, so a formally empty shell has one too.", "What a shell has below the lowest energy that is counted, as in the 2s bands of N, O and F, is left out, so its count can be short.", "Energies are from the Fermi level, and states are counted down to −12 eV, or −17 for As 4s. A shell may have gaps between its marks, so its centre is a mean and needn't be a level. Weight in a distant band can pull a mark far out, and the centre too.", "Densities of states are of both spins, and are converged to about 5%, except beside narrow peaks and in dips. Those at the Fermi level are averaged over about 0.1 eV, so beside a steep edge they take in its tail.", "The rest of the states lies in shells that aren't named, such as most elements' outer s, or in no orbital, as between the atoms. Most metals' empty p shells aren't projected on, so their neighbours' counts and shares take in part of that weight.", "The empty d shell of Sr is projected on for the shares, and not for the counts.", "The d shell of Sr is wide enough to take in part of the neighbours' states, so its weight at the Fermi level can be too high.", "The remaining notes are on the crystal's structure and ground state.", "r²SCAN+rVV10 can give a metal moments that are too large, or that the real one lacks, and can choose the wrong order."], "caution": "The crystal's structure or ground state is in some doubt; see the notes after the results.", "values": {"filled_shells": {"As 4s": {"electrons_per_atom": 1.8, "centre_eV": -8.92, "lower_mark_eV": -9.1, "upper_mark_eV": -8.8}, "As 4p": {"electrons_per_atom": 4.8, "centre_eV": -0.78, "lower_mark_eV": -1.7, "upper_mark_eV": -0.2}, "N 2p": {"electrons_per_atom": 4.6, "centre_eV": -1.32, "lower_mark_eV": -2.2, "upper_mark_eV": -0.4}}, "states_at_the_fermi_level_per_eV_per_atom": 0.48, "mean_states_per_eV_per_atom_in_ranges_from_the_fermi_level": {"−1.5 to 0 eV": 1.19, "−0.3 to 0 eV": 0.81, "0 to 0.3 eV": 0.34, "0 to 1.5 eV": 0.096}, "shares_at_the_fermi_level_percent": {"As 4p": 55, "N 2p": 25, "Sr 4d": 15, "the rest": 4}, "states_at_the_fermi_level_per_eV_per_atom_of_its_element": {"Sr 4d": 0.13, "As 4s": 0.003, "As 4p": 0.93, "N 2p": 0.85}}, "structure": {"cell": {"a": 4.9, "c": 16.203}, "sites": [["Sr", "4c", 0, 0.5, 0], ["Sr", "4e", 0, 0, 0.171], ["As", "4e", 0, 0, 0.3639], ["N", "2a", 0, 0, 0]], "relaxed_in": "r²SCAN+rVV10", "starting_structure": "a calculated one from the Alexandria database"}, "ground_state": {"method": "r²SCAN+rVV10", "program": "our DFT code", "energy_above_hull_meV_per_atom": 75, "magnetic_order": "ferromagnetic", "kind_of_order_is_decided_in_this_method": false}, "notes_on_the_results": {"notes": ["Within 1.5 eV of the Fermi level the density of states, per eV and atom and averaged over about 0.1 eV, is highest (2.17) at −0.65 eV. It stays above half of that from −1.03 to −0.28 eV. Within 1.5 eV of the Fermi level it is lowest (0.000) at +1.35 eV.", "The remaining notes are on the crystal's structure and ground state.", "The magnetic order is undecided, since the lowest states are too close to rank with confidence."]}, "run_times": {"this_property": ["Our DFT code, r²SCAN+rVV10 single point with density of states, 2 runs (7 atoms, 8×8×8 k-mesh, 14×14×14 k-mesh for the density of states, spin-polarised): 38 to 41 s each on 16 vCPUs (AMD EPYC).", "Of these, the runs added for the analysis of the shells (methods run: r²SCAN+rVV10) used 10 vCPU-minutes.", "Of these, the runs added for the analysis of the Fermi level (methods run: r²SCAN+rVV10) used 11 vCPU-minutes.", "A calculation may also rest on runs that weren't added for it."]}}